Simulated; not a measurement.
{"material": "HfRh₃ on Ge(110)", "family": "metallic compounds on silicon and germanium", "design": {"semiconductor": "Ge", "face": "(110)", "contact": "HfRh3"}, "name": "HfRh₃ on Ge(110)", "semiconductor": "Ge", "semiconductor_face": "(110)", "contact": "HfRh3", "contact_structure": "relaxed from COD 1537856", "contact_space_group": "Pm-3m", "spin": "none, so any magnetic order is left out", "terminating_element": null, "segregated_element": null, "method": "Periodic cells of alternating semiconductor and contact, each with two interfaces and its own orientation of the contact, which takes the strain. The learned potential PET-MAD chose each cell's endings and arrangement. Our DFT code then relaxed all but the semiconductor's middle in r²SCAN (PAW, 480 eV). A barrier joins r²SCAN's Fermi level to the bulk's HSE06 band edges through the electrostatic potential in that middle, with spin–orbit coupling in the valence edge. It and the interface energy are means of the cell's two interfaces. The interface energy is against the bulk semiconductor and the strained contact, whose strain energy is the learned potential's, at the chemical potentials given, which are in the middle of any range that is left free, and against the pure element for any added atoms. That with no reservoir has each cell at the potentials that favour it least, of those that the two crystals allow. A relaxation has settled once its forces are under 0.12 eV/Å and the next step promises under 0.03 eV, or once they are under 0.35 eV/Å and two steps have gained under 0.03 eV.", "check_against_measurements": {"summary": "This method failed its comparison with measurements on such contacts. Against published barriers of 12 compound contacts on Si and Ge, half of them sputtered nitrides and most with one reading, it was 0.30 eV off (root mean square). The difference between two contacts was 0.36 eV off, which is worse than the 0.26 eV of predicting none, and had the right sign in only 7 of 18 pairs that differ by 0.2 eV or more. Three of the nitrides, including the worst miss, had an amorphous layer at the interface, which the calculation lacks, but it fails without them too. SiGe and interface energies are unchecked. So these values are this method's, and aren't known to be a real contact's.", "properties": {}}, "known_limit": "In the comparison with measurements, six of the seven contacts on Ge whose electron barriers were calculated under 0.35 eV measure 0.49 to 0.60 eV. So a low calculated electron barrier on Ge, or a high one for holes, is probably not a real contact's.", "notes": ["every interface is clean and at 0 K; the search lets the outer 3 to 4 Å of each crystal mix, which for a reactive metal can take up most or all of the contact, as that may be only 11 Å thick", "the search is short and can miss the lowest arrangement, and the barriers have no image lowering or band bending", "the k-mesh is shifted to leave out the zone's centre, so states at a band's very edge aren't sampled; a negative barrier means that the Fermi level lies in the band, and its size is rough", "VASP supplied the band edges' small steps from the k-mesh to the true extrema, and the spin–orbit shift"], "caution": "Some of these results are doubtful; see the notes after them.", "electron_barrier_eV": 0.58, "hole_barrier_eV": 0.07, "hse06_band_gap_eV": 0.65, "interface_energy_J_per_m2": 0.22, "interface_energy_with_no_reservoir_J_per_m2": 0.58, "values_are": "means over the cells", "cells_without_a_result": 0, "barrier_standard_error_eV": 0.07, "barrier_standard_error_is": "from the 0.14 eV by which such a contact's cells usually scatter", "chemical_potentials_against_the_elements_eV": {"Ge": 0.0, "Hf": -1.56, "Rh": -0.52}, "cells": [{"contact_face": "(100)", "contact_strains_percent": [2.5, -3.4], "area_angstrom2": 91.1, "formula": "Ge114Hf18Rh64", "electron_barrier_eV": 0.65, "hole_barrier_eV": 0.01, "interface_energy_J_per_m2": 0.17, "k_mesh": [4, 2, 1], "largest_force_eV_per_angstrom": 0.054, "relaxation_settled": true, "thickest_mixed_layer_angstrom": 2.7, "contact_atoms": 82, "contact_atoms_over_3.6_angstrom_from_the_semiconductors": 36, "structure_from_the_learned_potential": {"lattice_angstrom": [[8.027, 0.0, 0.0], [0.0, 11.351, 0.0], [-0.225, 0.165, 41.573]], "species": ["Rh", "Hf", "Rh", "Hf", "Hf", "Hf", "Rh", "Hf", "Rh", "Rh", "Rh", "Hf", "Ge", "Ge", "Rh", "Rh", "Rh", "Rh", "Rh", "Rh", "Rh", "Rh", "Rh", "Rh", "Ge", "Ge", "Ge", "Ge", "Ge", "Ge", "Ge", "Ge", "Ge", "Rh", "Rh", "Ge", "Ge", "Ge", "Ge", "Ge", "Ge", "Ge", "Ge", "Ge", "Ge", "Ge", "Ge", "Ge", "Ge", "Ge", "Ge", "Ge", "Ge", "Ge", "Ge", "Ge", "Ge", "Ge", "Ge", "Ge", "Ge", "Ge", "Ge", "Ge", "Ge", "Ge", "Ge", "Ge", "Ge", "Ge", "Ge", "Ge", "Ge", "Ge", "Ge", "Ge", "Ge", "Ge", "Ge", "Ge", "Ge", "Ge", "Ge", "Ge", "Ge", "Ge", "Ge", "Ge", "Ge", "Ge", "Ge", "Ge", "Ge", "Ge", "Ge", "Ge", "Ge", "Ge", "Ge", "Ge", "Ge", "Ge", "Ge", "Ge", "Ge", "Ge", "Ge", "Ge", "Ge", "Ge", "Ge", "Ge", "Ge", "Ge", "Ge", "Ge", "Ge", "Ge", "Ge", "Ge", "Ge", "Ge", "Ge", "Ge", "Ge", "Ge", "Ge", "Ge", "Ge", "Ge", "Ge", "Ge", "Ge", "Ge", "Ge", "Ge", "Ge", "Ge", "Rh", "Rh", "Rh", "Rh", "Rh", "Rh", "Rh", "Rh", "Rh", "Rh", "Rh", "Rh", "Rh", "Rh", "Hf", "Hf", "Hf", "Hf", "Hf", "Hf", "Rh", "Rh", "Rh", "Rh", "Rh", "Rh", "Rh", "Rh", "Rh", "Rh", "Rh", "Rh", "Rh", "Rh", "Hf", "Hf", "Hf", "Hf", "Hf", "Hf", "Rh", "Rh", "Rh", "Rh", "Rh", "Rh", "Rh", "Rh", "Rh", "Rh", "Rh", "Rh", "Rh", "Rh", "Rh", "Rh", "Rh", "Rh"], "cartesian_positions_angstrom": [[2.274, 10.595, -18.224], [4.238, 8.572, -18.195], [6.251, 10.594, -18.188], [4.225, 1.242, -18.156], [0.214, 1.168, -18.129], [0.217, 8.637, -18.128], [6.258, 6.786, -17.925], [4.22, 4.909, -17.922], [2.21, 6.792, -17.918], [2.22, 3.027, -17.919], [6.211, 3.027, -17.916], [0.209, 4.918, -17.909], [4.154, 10.555, -16.309], [0.117, 10.526, -16.058], [2.2, 9.096, -15.99], [0.174, 2.881, -15.944], [6.091, 9.058, -15.956], [4.254, 6.87, -15.924], [2.189, 0.731, -15.928], [6.072, 0.712, -15.894], [0.214, 6.945, -15.839], [4.177, 2.862, -15.763], [2.188, 4.901, -15.723], [6.218, 4.896, -15.714], [2.284, 7.192, -14.535], [6.33, 2.657, -14.476], [2.032, 2.674, -14.473], [6.238, 7.155, -14.453], [4.196, 4.922, -14.349], [0.185, 4.972, -14.336], [4.154, 1.088, -13.96], [2.293, 10.514, -13.942], [5.928, 10.476, -13.865], [0.091, 0.19, -13.862], [4.075, 8.76, -13.618], [6.138, 8.235, -12.205], [0.204, 9.835, -12.085], [6.105, 2.893, -12.008], [2.069, 2.906, -11.995], [4.097, 4.312, -11.948], [0.089, 4.34, -11.926], [2.744, 9.116, -11.623], [5.89, 1.243, -10.162], [3.805, 11.102, -10.185], [7.961, 11.291, -10.115], [1.952, 1.356, -10.064], [6.08, 7.131, -10.012], [0.129, 5.835, -10.016], [2.179, 7.246, -10.018], [4.089, 5.726, -9.969], [6.015, 2.756, -8.127], [2.005, 2.818, -8.062], [8.033, 4.268, -8.072], [8.034, 9.96, -8.036], [4.002, 9.965, -8.016], [6.022, 8.555, -8.013], [4.032, 4.225, -8.023], [2.02, 8.543, -7.966], [6.02, 7.095, -6.02], [6.02, 1.419, -6.02], [2.007, 7.095, -6.02], [2.007, 1.419, -6.02], [0.0, 0.0, -6.02], [0.0, 5.676, -6.02], [4.013, 0.0, -6.02], [4.013, 5.676, -6.02], [0.0, 9.932, -4.013], [0.0, 4.257, -4.013], [4.013, 9.932, -4.013], [4.013, 4.257, -4.013], [2.007, 2.838, -4.013], [2.007, 8.514, -4.013], [6.02, 2.838, -4.013], [6.02, 8.514, -4.013], [2.007, 1.419, -2.007], [2.007, 7.095, -2.007], [6.02, 1.419, -2.007], [6.02, 7.095, -2.007], [4.013, 5.676, -2.007], [4.013, 0.0, -2.007], [0.0, 5.676, -2.007], [0.0, 0.0, -2.007], [4.013, 4.257, 0.0], [4.013, 9.932, 0.0], [0.0, 4.257, 0.0], [0.0, 9.932, 0.0], [6.02, 8.514, 0.0], [6.02, 2.838, 0.0], [2.007, 8.514, 0.0], [2.007, 2.838, 0.0], [6.02, 7.095, 2.007], [6.02, 1.419, 2.007], [2.007, 7.095, 2.007], [2.007, 1.419, 2.007], [0.0, 0.0, 2.007], [0.0, 5.676, 2.007], [4.013, 0.0, 2.007], [4.013, 5.676, 2.007], [0.0, 9.932, 4.013], [0.0, 4.257, 4.013], [4.013, 9.932, 4.013], [4.013, 4.257, 4.013], [2.007, 2.838, 4.013], [2.007, 8.514, 4.013], [6.02, 2.838, 4.013], [6.02, 8.514, 4.013], [2.007, 1.419, 6.02], [2.007, 7.095, 6.02], [6.02, 1.419, 6.02], [6.02, 7.095, 6.02], [4.013, 5.676, 6.02], [4.013, 0.0, 6.02], [0.0, 5.676, 6.02], [0.0, 0.0, 6.02], [4.013, 4.135, 7.928], [8.026, 4.135, 7.928], [6.016, 8.638, 7.986], [2.003, 8.638, 7.986], [2.006, 2.748, 8.056], [6.02, 2.748, 8.056], [8.023, 10.06, 8.166], [4.01, 10.06, 8.166], [4.013, 5.683, 9.751], [8.026, 5.683, 9.752], [2.007, 7.065, 9.826], [6.02, 7.065, 9.826], [6.02, 1.43, 10.154], [2.006, 1.43, 10.154], [8.026, 11.334, 10.395], [4.013, 11.335, 10.394], [4.01, 5.058, 12.093], [8.023, 5.058, 12.094], [6.015, 7.425, 12.253], [2.001, 7.424, 12.254], [6.015, 2.76, 12.242], [2.001, 2.76, 12.242], [4.014, 10.74, 13.041], [8.027, 10.74, 13.043], [2.002, 5.081, 13.436], [6.016, 5.081, 13.436], [4.008, 7.102, 13.573], [8.022, 7.102, 13.574], [8.022, 3.058, 13.561], [4.008, 3.058, 13.561], [2.006, 9.33, 13.679], [6.019, 9.33, 13.679], [2.005, 0.844, 13.71], [6.018, 0.844, 13.711], [2.003, 7.011, 15.572], [6.016, 7.011, 15.573], [6.016, 3.134, 15.568], [2.003, 3.134, 15.568], [8.021, 5.074, 15.566], [4.008, 5.074, 15.567], [4.009, 1.257, 15.684], [8.022, 1.258, 15.685], [4.009, 8.885, 15.689], [-0.002, 8.884, 15.69], [2.003, 10.742, 15.913], [6.017, 10.741, 15.913], [4.01, 6.947, 17.582], [4.009, 3.197, 17.578], [4.011, 10.748, 17.7], [8.023, 6.945, 17.585], [8.023, 3.199, 17.58], [8.025, 10.748, 17.7], [6.018, 5.072, 17.508], [6.017, 1.342, 17.664], [6.017, 8.801, 17.666], [2.001, 5.072, 17.507], [2.002, 1.342, 17.665], [2.003, 8.801, 17.666], [4.006, 5.071, 19.547], [4.007, 1.341, 19.604], [4.008, 8.81, 19.608], [8.018, 5.072, 19.567], [8.019, 1.34, 19.607], [8.022, 8.809, 19.606], [6.017, 6.891, 19.596], [6.017, 3.253, 19.593], [6.017, 10.751, 19.608], [2.0, 6.891, 19.594], [1.996, 3.255, 19.592], [2.003, 10.751, 19.611], [4.01, 6.878, 21.567], [4.005, 3.258, 21.568], [4.023, 10.755, 21.525], [8.024, 6.907, 21.59], [8.019, 3.238, 21.598], [8.027, 10.748, 21.534], [6.022, 5.068, 21.651], [6.016, 1.345, 21.543], [6.022, 8.806, 21.539], [1.991, 5.071, 21.652], [1.998, 1.349, 21.538], [2.0, 8.802, 21.538]]}, "structure_relaxed_in_r2scan": {"lattice_angstrom": [[8.027, 0.0, 0.0], [0.0, 11.351, 0.0], [-0.209, 0.168, 41.553]], "species": ["Rh", "Hf", "Rh", "Hf", "Hf", "Hf", "Rh", "Hf", "Rh", "Rh", "Rh", "Hf", "Ge", "Ge", "Rh", "Rh", "Rh", "Rh", "Rh", "Rh", "Rh", "Rh", "Rh", "Rh", "Ge", "Ge", "Ge", "Ge", "Ge", "Ge", "Ge", "Ge", "Ge", "Rh", "Rh", "Ge", "Ge", "Ge", "Ge", "Ge", "Ge", "Ge", "Ge", "Ge", "Ge", "Ge", "Ge", "Ge", "Ge", "Ge", "Ge", "Ge", "Ge", "Ge", "Ge", "Ge", "Ge", "Ge", "Ge", "Ge", "Ge", "Ge", "Ge", "Ge", "Ge", "Ge", "Ge", "Ge", "Ge", "Ge", "Ge", "Ge", "Ge", "Ge", "Ge", "Ge", "Ge", "Ge", "Ge", "Ge", "Ge", "Ge", "Ge", "Ge", "Ge", "Ge", "Ge", "Ge", "Ge", "Ge", "Ge", "Ge", "Ge", "Ge", "Ge", "Ge", "Ge", "Ge", "Ge", "Ge", "Ge", "Ge", "Ge", "Ge", "Ge", "Ge", "Ge", "Ge", "Ge", "Ge", "Ge", "Ge", "Ge", "Ge", "Ge", "Ge", "Ge", "Ge", "Ge", "Ge", "Ge", "Ge", "Ge", "Ge", "Ge", "Ge", "Ge", "Ge", "Ge", "Ge", "Ge", "Ge", "Ge", "Ge", "Ge", "Ge", "Ge", "Ge", "Rh", "Rh", "Rh", "Rh", "Rh", "Rh", "Rh", "Rh", "Rh", "Rh", "Rh", "Rh", "Rh", "Rh", "Hf", "Hf", "Hf", "Hf", "Hf", "Hf", "Rh", "Rh", "Rh", "Rh", "Rh", "Rh", "Rh", "Rh", "Rh", "Rh", "Rh", "Rh", "Rh", "Rh", "Hf", "Hf", "Hf", "Hf", "Hf", "Hf", "Rh", "Rh", "Rh", "Rh", "Rh", "Rh", "Rh", "Rh", "Rh", "Rh", "Rh", "Rh", "Rh", "Rh", "Rh", "Rh", "Rh", "Rh"], "cartesian_positions_angstrom": [[2.248, 10.589, -18.221], [4.228, 8.584, -18.202], [6.22, 10.584, -18.198], [4.212, 1.225, -18.167], [0.2, 1.138, -18.121], [0.202, 8.656, -18.123], [6.256, 6.813, -17.9], [4.216, 4.91, -17.922], [2.205, 6.814, -17.905], [2.206, 2.999, -17.879], [6.21, 2.997, -17.882], [0.202, 4.922, -17.909], [4.171, 10.543, -16.326], [0.14, 10.514, -16.057], [2.213, 9.074, -15.995], [0.181, 2.917, -15.947], [6.112, 9.074, -15.942], [4.227, 6.881, -15.951], [2.228, 0.727, -15.917], [6.093, 0.719, -15.917], [0.214, 6.933, -15.846], [4.185, 2.851, -15.757], [2.191, 4.897, -15.74], [6.206, 4.897, -15.722], [2.275, 7.191, -14.509], [6.347, 2.645, -14.472], [2.027, 2.653, -14.464], [6.237, 7.159, -14.462], [4.19, 4.947, -14.352], [0.182, 4.989, -14.336], [4.18, 1.067, -13.941], [2.28, 10.475, -13.94], [5.976, 10.476, -13.857], [0.121, 0.199, -13.884], [4.075, 8.757, -13.614], [6.146, 8.226, -12.196], [0.213, 9.838, -12.07], [6.107, 2.894, -12.003], [2.088, 2.914, -11.992], [4.108, 4.335, -11.945], [0.093, 4.351, -11.93], [2.74, 9.074, -11.605], [5.885, 1.234, -10.165], [3.792, 11.091, -10.194], [7.964, 11.294, -10.101], [1.954, 1.363, -10.066], [6.076, 7.147, -9.992], [0.125, 5.848, -10.02], [2.181, 7.244, -9.996], [4.094, 5.733, -9.96], [6.006, 2.759, -8.123], [2.006, 2.821, -8.063], [8.034, 4.262, -8.076], [8.038, 9.958, -8.027], [4.006, 9.97, -8.014], [6.024, 8.565, -7.998], [4.029, 4.225, -8.025], [2.024, 8.548, -7.955], [6.02, 7.095, -6.02], [6.02, 1.419, -6.02], [2.007, 7.095, -6.02], [2.007, 1.419, -6.02], [0.0, 0.0, -6.02], [0.0, 5.676, -6.02], [4.013, 0.0, -6.02], [4.013, 5.676, -6.02], [0.0, 9.932, -4.013], [0.0, 4.257, -4.013], [4.013, 9.932, -4.013], [4.013, 4.257, -4.013], [2.007, 2.838, -4.013], [2.007, 8.514, -4.013], [6.02, 2.838, -4.013], [6.02, 8.514, -4.013], [2.007, 1.419, -2.007], [2.007, 7.095, -2.007], [6.02, 1.419, -2.007], [6.02, 7.095, -2.007], [4.013, 5.676, -2.007], [4.013, 0.0, -2.007], [0.0, 5.676, -2.007], [0.0, 0.0, -2.007], [4.013, 4.257, 0.0], [4.013, 9.932, 0.0], [0.0, 4.257, 0.0], [0.0, 9.932, 0.0], [6.02, 8.514, 0.0], [6.02, 2.838, 0.0], [2.007, 8.514, 0.0], [2.007, 2.838, 0.0], [6.02, 7.095, 2.007], [6.02, 1.419, 2.007], [2.007, 7.095, 2.007], [2.007, 1.419, 2.007], [0.0, 0.0, 2.007], [0.0, 5.676, 2.007], [4.013, 0.0, 2.007], [4.013, 5.676, 2.007], [0.0, 9.932, 4.013], [0.0, 4.257, 4.013], [4.013, 9.932, 4.013], [4.013, 4.257, 4.013], [2.007, 2.838, 4.013], [2.007, 8.514, 4.013], [6.02, 2.838, 4.013], [6.02, 8.514, 4.013], [2.007, 1.419, 6.02], [2.007, 7.095, 6.02], [6.02, 1.419, 6.02], [6.02, 7.095, 6.02], [4.013, 5.676, 6.02], [4.013, 0.0, 6.02], [0.0, 5.676, 6.02], [0.0, 0.0, 6.02], [4.012, 4.135, 7.928], [8.025, 4.136, 7.928], [6.018, 8.648, 7.979], [2.005, 8.648, 7.979], [2.005, 2.749, 8.05], [6.019, 2.749, 8.05], [8.025, 10.068, 8.166], [4.011, 10.068, 8.166], [4.01, 5.683, 9.753], [8.023, 5.684, 9.754], [2.003, 7.081, 9.824], [6.016, 7.081, 9.824], [6.018, 1.443, 10.154], [2.004, 1.443, 10.154], [8.025, 11.33, 10.406], [4.01, 11.332, 10.404], [4.008, 5.042, 12.082], [8.022, 5.041, 12.082], [6.016, 7.39, 12.255], [2.002, 7.391, 12.255], [6.015, 2.802, 12.23], [2.002, 2.8, 12.23], [4.009, 10.746, 13.149], [8.022, 10.745, 13.153], [2.002, 5.077, 13.441], [6.014, 5.077, 13.44], [4.008, 7.077, 13.602], [8.022, 7.075, 13.603], [8.022, 3.069, 13.592], [4.008, 3.068, 13.591], [2.003, 9.304, 13.662], [6.015, 9.303, 13.662], [2.004, 0.862, 13.658], [6.015, 0.863, 13.656], [2.0, 7.031, 15.549], [6.017, 7.03, 15.549], [6.016, 3.114, 15.55], [2.001, 3.112, 15.55], [8.021, 5.074, 15.567], [4.008, 5.074, 15.57], [4.008, 1.26, 15.685], [8.021, 1.26, 15.687], [4.009, 8.887, 15.694], [-0.006, 8.886, 15.697], [2.001, 10.754, 15.881], [6.017, 10.754, 15.879], [4.008, 6.942, 17.575], [4.007, 3.202, 17.572], [4.007, 10.752, 17.698], [8.022, 6.936, 17.579], [8.022, 3.207, 17.576], [8.022, 10.755, 17.702], [6.015, 5.07, 17.494], [6.016, 1.328, 17.663], [6.016, 8.828, 17.656], [2.0, 5.072, 17.492], [1.998, 1.329, 17.663], [2.0, 8.825, 17.657], [4.009, 5.075, 19.541], [4.007, 1.349, 19.604], [4.009, 8.802, 19.597], [8.02, 5.07, 19.57], [8.02, 1.351, 19.608], [8.022, 8.801, 19.597], [6.018, 6.902, 19.57], [6.016, 3.249, 19.577], [6.013, 10.752, 19.606], [1.998, 6.899, 19.579], [1.997, 3.251, 19.577], [2.0, 10.752, 19.603], [4.01, 6.881, 21.549], [4.007, 3.264, 21.554], [4.016, 10.752, 21.493], [8.022, 6.912, 21.576], [8.017, 3.232, 21.598], [8.025, 10.749, 21.507], [6.027, 5.072, 21.665], [6.018, 1.351, 21.54], [6.023, 8.798, 21.527], [1.992, 5.071, 21.669], [1.996, 1.356, 21.539], [2.001, 8.802, 21.53]]}}, {"contact_face": "(110)", "contact_strains_percent": [2.5, 2.5], "area_angstrom2": 45.6, "formula": "Ge49Hf10Rh31", "electron_barrier_eV": 0.38, "hole_barrier_eV": 0.27, "interface_energy_J_per_m2": 0.15, "rough_electron_barriers_at_the_semiconductors_upper_and_lower_faces_from_the_field_in_its_middle_eV": [0.27, 0.5], "depth_of_the_deepest_atom_whose_bonding_differs_from_the_bulks_angstrom": 3.8, "k_mesh": [4, 4, 1], "largest_force_eV_per_angstrom": 0.083, "relaxation_settled": true, "thickest_mixed_layer_angstrom": 3.2, "contact_atoms": 41, "contact_atoms_over_3.6_angstrom_from_the_semiconductors": 20, "structure_from_the_learned_potential": {"lattice_angstrom": [[4.013, 5.676, 0.0], [-4.013, 5.676, 0.0], [1.865, 1.683, 37.647]], "species": ["Rh", "Rh", "Rh", "Rh", "Hf", "Hf", "Rh", "Rh", "Ge", "Ge", "Rh", "Rh", "Rh", "Ge", "Ge", "Ge", "Ge", "Rh", "Ge", "Ge", "Ge", "Ge", "Ge", "Ge", "Ge", "Ge", "Ge", "Ge", "Ge", "Ge", "Ge", "Ge", "Ge", "Ge", "Ge", "Ge", "Ge", "Ge", "Ge", "Ge", "Ge", "Ge", "Ge", "Ge", "Ge", "Ge", "Ge", "Ge", "Ge", "Ge", "Ge", "Ge", "Ge", "Ge", "Ge", "Ge", "Ge", "Ge", "Ge", "Rh", "Ge", "Ge", "Rh", "Rh", "Hf", "Hf", "Rh", "Rh", "Rh", "Rh", "Rh", "Rh", "Hf", "Hf", "Rh", "Rh", "Rh", "Rh", "Hf", "Hf", "Rh", "Rh", "Rh", "Rh", "Rh", "Rh", "Hf", "Hf", "Rh", "Rh"], "cartesian_positions_angstrom": [[0.142, 4.123, -15.342], [0.145, 9.786, -15.316], [0.162, 6.904, -15.255], [0.126, 1.236, -15.248], [-1.883, 5.573, -14.126], [2.161, 5.546, -14.022], [-1.854, 8.332, -13.929], [-1.874, 2.628, -13.829], [0.154, 3.615, -12.948], [0.111, 9.255, -12.868], [0.03, 6.845, -12.294], [0.309, 1.227, -12.262], [-1.885, 4.591, -11.562], [2.141, 7.69, -11.369], [0.91, 4.989, -10.936], [-1.826, 7.056, -10.676], [-0.428, 10.699, -10.871], [-0.22, 2.934, -9.749], [-1.829, 4.719, -9.08], [-2.052, 8.307, -8.307], [2.608, 6.896, -8.472], [0.62, 4.954, -8.299], [-0.205, 10.167, -8.254], [-2.007, 7.095, -6.02], [2.007, 7.095, -6.02], [-4.013, 5.676, -6.02], [0.0, 5.676, -6.02], [0.0, 9.932, -4.013], [0.0, 4.257, -4.013], [-2.007, 8.514, -4.013], [-2.007, 2.838, -4.013], [-2.007, 7.095, -2.007], [2.007, 7.095, -2.007], [-4.013, 5.676, -2.007], [0.0, 5.676, -2.007], [0.0, 9.932, 0.0], [0.0, 4.257, 0.0], [-2.007, 8.514, 0.0], [-2.007, 2.838, 0.0], [-2.007, 7.095, 2.007], [2.007, 7.095, 2.007], [-4.013, 5.676, 2.007], [0.0, 5.676, 2.007], [0.0, 9.932, 4.013], [0.0, 4.257, 4.013], [-2.007, 8.514, 4.013], [-2.007, 2.838, 4.013], [-2.007, 7.095, 6.02], [2.007, 7.095, 6.02], [-4.013, 5.676, 6.02], [0.0, 5.676, 6.02], [-2.007, 2.941, 7.883], [2.006, 2.834, 8.041], [-0.015, 9.982, 8.09], [0.013, 4.306, 8.09], [2.016, 7.574, 10.022], [-2.006, 7.12, 10.066], [-3.852, 5.464, 10.321], [-0.163, 5.463, 10.321], [2.005, 5.722, 11.386], [-2.004, 3.649, 11.712], [2.008, 3.261, 11.742], [-0.022, 10.045, 12.652], [0.026, 4.369, 12.659], [0.047, 7.15, 12.925], [-0.045, 1.474, 12.928], [-2.006, 5.762, 14.103], [-2.006, 2.906, 14.121], [2.009, 5.775, 14.153], [2.008, 2.864, 14.154], [-0.002, 1.51, 15.517], [0.006, 7.184, 15.513], [0.002, 10.025, 15.523], [-0.002, 4.351, 15.522], [2.011, 5.758, 16.876], [-2.008, 5.766, 16.859], [2.006, 2.94, 16.893], [-2.002, 2.932, 16.887], [0.001, 1.521, 18.253], [-0.002, 7.198, 18.236], [0.001, 4.356, 18.242], [0.004, 10.028, 18.241], [2.001, 2.941, 19.629], [-1.998, 2.936, 19.621], [-2.007, 5.769, 19.589], [2.011, 5.764, 19.592], [0.004, 10.022, 20.966], [-0.005, 4.341, 20.957], [0.004, 1.502, 20.994], [0.001, 7.186, 20.928]]}, "structure_relaxed_in_r2scan": {"lattice_angstrom": [[4.013, 5.676, 0.0], [-4.013, 5.676, 0.0], [1.849, 1.707, 37.601]], "species": ["Rh", "Rh", "Rh", "Rh", "Hf", "Hf", "Rh", "Rh", "Ge", "Ge", "Rh", "Rh", "Rh", "Ge", "Ge", "Ge", "Ge", "Rh", "Ge", "Ge", "Ge", "Ge", "Ge", "Ge", "Ge", "Ge", "Ge", "Ge", "Ge", "Ge", "Ge", "Ge", "Ge", "Ge", "Ge", "Ge", "Ge", "Ge", "Ge", "Ge", "Ge", "Ge", "Ge", "Ge", "Ge", "Ge", "Ge", "Ge", "Ge", "Ge", "Ge", "Ge", "Ge", "Ge", "Ge", "Ge", "Ge", "Ge", "Ge", "Rh", "Ge", "Ge", "Rh", "Rh", "Hf", "Hf", "Rh", "Rh", "Rh", "Rh", "Rh", "Rh", "Hf", "Hf", "Rh", "Rh", "Rh", "Rh", "Hf", "Hf", "Rh", "Rh", "Rh", "Rh", "Rh", "Rh", "Hf", "Hf", "Rh", "Rh"], "cartesian_positions_angstrom": [[0.161, 4.114, -15.286], [0.155, 9.795, -15.263], [0.178, 6.937, -15.206], [0.14, 1.267, -15.187], [-1.855, 5.588, -14.087], [2.161, 5.565, -13.995], [-1.838, 8.334, -13.884], [-1.862, 2.668, -13.806], [0.183, 3.608, -12.897], [0.12, 9.303, -12.836], [0.056, 6.886, -12.254], [0.322, 1.222, -12.224], [-1.865, 4.593, -11.503], [2.168, 7.728, -11.365], [0.912, 5.038, -10.899], [-1.8, 7.046, -10.629], [-0.375, 10.742, -10.748], [-0.196, 2.91, -9.702], [-1.787, 4.727, -9.011], [-2.029, 8.288, -8.293], [2.558, 6.979, -8.43], [0.69, 4.935, -8.29], [-0.129, 10.065, -8.232], [-2.007, 7.095, -6.02], [2.007, 7.095, -6.02], [-4.013, 5.676, -6.02], [0.0, 5.676, -6.02], [0.0, 9.932, -4.013], [0.0, 4.257, -4.013], [-2.007, 8.514, -4.013], [-2.007, 2.838, -4.013], [-2.007, 7.095, -2.007], [2.007, 7.095, -2.007], [-4.013, 5.676, -2.007], [0.0, 5.676, -2.007], [0.0, 9.932, 0.0], [0.0, 4.257, 0.0], [-2.007, 8.514, 0.0], [-2.007, 2.838, 0.0], [-2.007, 7.095, 2.007], [2.007, 7.095, 2.007], [-4.013, 5.676, 2.007], [0.0, 5.676, 2.007], [0.0, 9.932, 4.013], [0.0, 4.257, 4.013], [-2.007, 8.514, 4.013], [-2.007, 2.838, 4.013], [-2.007, 7.095, 6.02], [2.007, 7.095, 6.02], [-4.013, 5.676, 6.02], [0.0, 5.676, 6.02], [-2.007, 2.937, 7.878], [2.007, 2.835, 8.016], [-0.014, 9.982, 8.082], [0.014, 4.305, 8.081], [2.007, 7.569, 10.029], [-2.006, 7.108, 10.034], [-3.842, 5.44, 10.323], [-0.169, 5.441, 10.321], [2.008, 5.692, 11.349], [-2.006, 3.582, 11.746], [2.007, 3.228, 11.739], [-0.027, 10.046, 12.656], [0.027, 4.371, 12.656], [0.022, 7.131, 12.931], [-0.022, 1.456, 12.934], [-2.006, 5.74, 14.111], [-2.007, 2.924, 14.123], [2.008, 5.765, 14.134], [2.007, 2.88, 14.158], [-0.002, 1.519, 15.515], [0.004, 7.196, 15.512], [0.002, 10.029, 15.526], [-0.0, 4.354, 15.525], [2.01, 5.782, 16.874], [-2.007, 5.788, 16.872], [2.006, 2.942, 16.906], [-2.004, 2.936, 16.9], [0.001, 1.527, 18.251], [-0.001, 7.203, 18.236], [0.001, 4.366, 18.241], [-0.001, 10.04, 18.236], [2.004, 2.948, 19.62], [-2.006, 2.939, 19.61], [-2.006, 5.788, 19.58], [2.009, 5.791, 19.579], [0.005, 10.04, 20.954], [-0.004, 4.357, 20.938], [0.004, 1.519, 20.992], [-0.002, 7.199, 20.936]]}}, {"contact_face": "(110)", "contact_strains_percent": [2.5, 2.5], "area_angstrom2": 68.3, "formula": "Ge75Hf17Rh45", "electron_barrier_eV": 0.64, "hole_barrier_eV": 0.01, "interface_energy_J_per_m2": 0.24, "rough_electron_barriers_at_the_semiconductors_upper_and_lower_faces_from_the_field_in_its_middle_eV": [0.59, 0.7], "depth_of_the_deepest_atom_whose_bonding_differs_from_the_bulks_angstrom": 3.6, "k_mesh": [4, 4, 1], "largest_force_eV_per_angstrom": 0.111, "relaxation_settled": true, "thickest_mixed_layer_angstrom": 3.3, "contact_atoms": 62, "contact_atoms_over_3.6_angstrom_from_the_semiconductors": 31, "structure_from_the_learned_potential": {"lattice_angstrom": [[4.013, 5.676, 0.0], [-8.027, 5.676, 0.0], [-0.045, -3.099, 38.214]], "species": ["Rh", "Rh", "Rh", "Rh", "Rh", "Rh", "Hf", "Hf", "Hf", "Rh", "Rh", "Rh", "Ge", "Ge", "Ge", "Rh", "Rh", "Rh", "Ge", "Hf", "Rh", "Ge", "Hf", "Ge", "Ge", "Rh", "Ge", "Ge", "Ge", "Ge", "Ge", "Ge", "Ge", "Ge", "Ge", "Ge", "Ge", "Ge", "Ge", "Ge", "Ge", "Ge", "Ge", "Ge", "Ge", "Ge", "Ge", "Ge", "Ge", "Ge", "Ge", "Ge", "Ge", "Ge", "Ge", "Ge", "Ge", "Ge", "Ge", "Ge", "Ge", "Ge", "Ge", "Ge", "Ge", "Ge", "Ge", "Ge", "Ge", "Ge", "Ge", "Ge", "Ge", "Ge", "Ge", "Ge", "Ge", "Ge", "Ge", "Ge", "Ge", "Ge", "Ge", "Ge", "Ge", "Ge", "Ge", "Rh", "Rh", "Ge", "Ge", "Ge", "Ge", "Ge", "Ge", "Rh", "Rh", "Hf", "Hf", "Hf", "Ge", "Rh", "Rh", "Rh", "Rh", "Rh", "Rh", "Hf", "Rh", "Hf", "Rh", "Rh", "Hf", "Rh", "Rh", "Rh", "Rh", "Rh", "Rh", "Hf", "Hf", "Hf", "Rh", "Rh", "Rh", "Rh", "Rh", "Rh", "Rh", "Rh", "Rh", "Hf", "Hf", "Hf", "Rh", "Rh", "Rh"], "cartesian_positions_angstrom": [[-3.424, 10.624, -16.287], [1.916, 3.954, -16.2], [-2.109, 6.858, -16.195], [-0.793, 3.04, -16.184], [0.517, 7.812, -16.178], [-4.819, 5.887, -16.161], [-0.068, 5.359, -15.051], [-1.429, 9.256, -14.942], [1.163, 1.653, -14.918], [2.48, 6.446, -14.848], [-2.81, 4.48, -14.71], [-4.12, 8.123, -14.681], [-3.939, 10.436, -13.973], [-2.087, 6.796, -13.676], [-4.489, 5.873, -13.443], [1.877, 3.973, -13.41], [0.363, 7.703, -13.382], [-0.905, 3.152, -13.348], [0.063, 5.206, -12.242], [2.65, 6.436, -12.247], [-6.518, 5.288, -12.122], [1.072, 2.216, -11.992], [-4.066, 8.346, -11.978], [-1.198, 8.906, -11.663], [-2.58, 3.521, -11.581], [-3.992, 5.439, -10.656], [-2.19, 7.071, -10.035], [-3.942, 11.193, -9.974], [-5.848, 6.906, -9.956], [-0.012, 5.869, -9.896], [-1.985, 1.591, -9.785], [-4.052, 4.456, -8.313], [0.017, 4.256, -8.035], [2.01, 2.804, -8.031], [-1.955, 8.504, -8.032], [-3.991, 9.844, -7.956], [-2.068, 3.001, -7.87], [-2.007, 7.095, -6.02], [-6.02, 7.095, -6.02], [2.007, 7.095, -6.02], [-4.013, 5.676, -6.02], [-8.027, 5.676, -6.02], [0.0, 5.676, -6.02], [-4.013, 4.257, -4.013], [-4.013, 9.932, -4.013], [0.0, 4.257, -4.013], [-2.007, 8.514, -4.013], [-6.02, 8.514, -4.013], [-2.007, 2.838, -4.013], [-2.007, 7.095, -2.007], [-6.02, 7.095, -2.007], [2.007, 7.095, -2.007], [-4.013, 5.676, -2.007], [-8.027, 5.676, -2.007], [0.0, 5.676, -2.007], [-4.013, 4.257, 0.0], [-4.013, 9.932, 0.0], [0.0, 4.257, 0.0], [-2.007, 8.514, 0.0], [-6.02, 8.514, 0.0], [-2.007, 2.838, 0.0], [-2.007, 7.095, 2.007], [-6.02, 7.095, 2.007], [2.007, 7.095, 2.007], [-4.013, 5.676, 2.007], [-8.027, 5.676, 2.007], [0.0, 5.676, 2.007], [-4.013, 4.257, 4.013], [-4.013, 9.932, 4.013], [0.0, 4.257, 4.013], [-2.007, 8.514, 4.013], [-6.02, 8.514, 4.013], [-2.007, 2.838, 4.013], [-2.007, 7.095, 6.02], [-6.02, 7.095, 6.02], [2.007, 7.095, 6.02], [-4.013, 5.676, 6.02], [-8.027, 5.676, 6.02], [0.0, 5.676, 6.02], [0.116, 4.486, 8.102], [-4.312, 4.394, 8.125], [-5.963, 8.661, 8.055], [-4.045, 10.534, 8.379], [2.481, 7.093, 8.487], [-2.045, 3.763, 8.874], [-1.696, 7.853, 8.432], [0.281, 6.582, 9.456], [-2.102, 10.0, 9.78], [-5.041, 9.013, 10.32], [-3.258, 7.337, 10.697], [-5.956, 6.601, 10.911], [3.125, 5.742, 11.082], [0.675, 4.558, 11.158], [-2.333, 3.687, 11.279], [-0.759, 8.581, 11.338], [1.046, 6.963, 11.983], [-4.183, 5.238, 12.123], [-0.166, 2.261, 12.548], [-2.848, 9.936, 12.584], [-1.546, 6.105, 12.619], [-5.447, 8.874, 12.718], [-6.193, 6.615, 13.706], [-2.139, 3.701, 13.736], [-3.515, 7.566, 13.764], [0.537, 4.613, 13.734], [-4.844, 11.282, 13.741], [-0.875, 8.464, 13.792], [-4.18, 5.162, 15.11], [-0.167, 2.304, 15.142], [1.166, 7.03, 15.144], [-1.494, 6.082, 15.156], [-2.839, 9.899, 15.176], [-5.522, 8.94, 15.403], [-6.182, 6.557, 16.52], [0.493, 4.692, 16.534], [-0.817, 8.463, 16.533], [-3.498, 7.498, 16.517], [3.17, 5.645, 16.539], [-2.195, 3.72, 16.501], [-0.173, 2.326, 17.887], [-1.504, 6.095, 17.903], [-2.837, 9.878, 17.908], [-5.516, 8.938, 17.96], [1.169, 7.045, 17.895], [-4.174, 5.145, 17.87], [3.174, 5.638, 19.277], [-2.173, 3.727, 19.25], [-3.51, 7.501, 19.235], [-6.177, 6.558, 19.262], [0.505, 4.701, 19.278], [-0.833, 8.457, 19.281], [1.166, 7.051, 20.676], [-4.181, 5.133, 20.593], [-5.529, 8.949, 20.622], [-0.156, 2.32, 20.59], [-1.512, 6.089, 20.627], [-2.841, 9.885, 20.639]]}, "structure_relaxed_in_r2scan": {"lattice_angstrom": [[4.013, 5.676, 0.0], [-8.027, 5.676, 0.0], [-0.039, -3.085, 38.209]], "species": ["Rh", "Rh", "Rh", "Rh", "Rh", "Rh", "Hf", "Hf", "Hf", "Rh", "Rh", "Rh", "Ge", "Ge", "Ge", "Rh", "Rh", "Rh", "Ge", "Hf", "Rh", "Ge", "Hf", "Ge", "Ge", "Rh", "Ge", "Ge", "Ge", "Ge", "Ge", "Ge", "Ge", "Ge", "Ge", "Ge", "Ge", "Ge", "Ge", "Ge", "Ge", "Ge", "Ge", "Ge", "Ge", "Ge", "Ge", "Ge", "Ge", "Ge", "Ge", "Ge", "Ge", "Ge", "Ge", "Ge", "Ge", "Ge", "Ge", "Ge", "Ge", "Ge", "Ge", "Ge", "Ge", "Ge", "Ge", "Ge", "Ge", "Ge", "Ge", "Ge", "Ge", "Ge", "Ge", "Ge", "Ge", "Ge", "Ge", "Ge", "Ge", "Ge", "Ge", "Ge", "Ge", "Ge", "Ge", "Rh", "Rh", "Ge", "Ge", "Ge", "Ge", "Ge", "Ge", "Rh", "Rh", "Hf", "Hf", "Hf", "Ge", "Rh", "Rh", "Rh", "Rh", "Rh", "Rh", "Hf", "Rh", "Hf", "Rh", "Rh", "Hf", "Rh", "Rh", "Rh", "Rh", "Rh", "Rh", "Hf", "Hf", "Hf", "Rh", "Rh", "Rh", "Rh", "Rh", "Rh", "Rh", "Rh", "Rh", "Hf", "Hf", "Hf", "Rh", "Rh", "Rh"], "cartesian_positions_angstrom": [[-3.454, 10.615, -16.27], [1.939, 3.951, -16.206], [-2.124, 6.849, -16.234], [-0.803, 3.031, -16.171], [0.522, 7.82, -16.17], [-4.797, 5.893, -16.169], [-0.044, 5.346, -15.066], [-1.416, 9.262, -14.949], [1.175, 1.65, -14.91], [2.476, 6.435, -14.853], [-2.808, 4.473, -14.711], [-4.106, 8.128, -14.675], [-3.92, 10.442, -13.937], [-2.074, 6.766, -13.764], [-4.493, 5.868, -13.446], [1.886, 3.978, -13.457], [0.333, 7.689, -13.372], [-0.899, 3.152, -13.344], [0.092, 5.166, -12.24], [2.66, 6.452, -12.239], [-6.492, 5.307, -12.115], [1.09, 2.252, -11.979], [-4.069, 8.312, -11.961], [-1.218, 8.892, -11.693], [-2.583, 3.465, -11.561], [-3.956, 5.449, -10.638], [-2.189, 7.078, -10.026], [-3.965, 11.167, -9.993], [-5.848, 6.874, -9.926], [-0.045, 5.833, -9.89], [-2.022, 1.552, -9.762], [-4.044, 4.469, -8.295], [0.011, 4.24, -8.024], [2.01, 2.802, -8.027], [-1.957, 8.527, -8.031], [-4.001, 9.858, -7.945], [-2.079, 2.993, -7.868], [-2.007, 7.095, -6.02], [-6.02, 7.095, -6.02], [2.007, 7.095, -6.02], [-4.013, 5.676, -6.02], [-8.027, 5.676, -6.02], [0.0, 5.676, -6.02], [-4.013, 4.257, -4.013], [-4.013, 9.932, -4.013], [0.0, 4.257, -4.013], [-2.007, 8.514, -4.013], [-6.02, 8.514, -4.013], [-2.007, 2.838, -4.013], [-2.007, 7.095, -2.007], [-6.02, 7.095, -2.007], [2.007, 7.095, -2.007], [-4.013, 5.676, -2.007], [-8.027, 5.676, -2.007], [0.0, 5.676, -2.007], [-4.013, 4.257, 0.0], [-4.013, 9.932, 0.0], [0.0, 4.257, 0.0], [-2.007, 8.514, 0.0], [-6.02, 8.514, 0.0], [-2.007, 2.838, 0.0], [-2.007, 7.095, 2.007], [-6.02, 7.095, 2.007], [2.007, 7.095, 2.007], [-4.013, 5.676, 2.007], [-8.027, 5.676, 2.007], [0.0, 5.676, 2.007], [-4.013, 4.257, 4.013], [-4.013, 9.932, 4.013], [0.0, 4.257, 4.013], [-2.007, 8.514, 4.013], [-6.02, 8.514, 4.013], [-2.007, 2.838, 4.013], [-2.007, 7.095, 6.02], [-6.02, 7.095, 6.02], [2.007, 7.095, 6.02], [-4.013, 5.676, 6.02], [-8.027, 5.676, 6.02], [0.0, 5.676, 6.02], [0.101, 4.488, 8.103], [-4.306, 4.357, 8.11], [-6.01, 8.617, 8.092], [-4.011, 10.615, 8.438], [2.504, 7.145, 8.463], [-2.034, 3.775, 8.876], [-1.685, 7.822, 8.459], [0.337, 6.588, 9.416], [-2.069, 10.005, 9.782], [-5.063, 9.092, 10.299], [-3.289, 7.416, 10.829], [-5.992, 6.6, 10.88], [3.083, 5.748, 11.155], [0.672, 4.576, 11.146], [-2.283, 3.729, 11.28], [-0.73, 8.594, 11.348], [1.059, 6.988, 11.979], [-4.174, 5.266, 12.115], [-0.146, 2.291, 12.541], [-2.836, 9.956, 12.559], [-1.524, 6.12, 12.614], [-5.44, 8.879, 12.714], [-6.183, 6.617, 13.701], [-2.162, 3.707, 13.742], [-3.503, 7.579, 13.73], [0.538, 4.64, 13.736], [-4.837, 11.296, 13.734], [-0.845, 8.496, 13.785], [-4.18, 5.173, 15.137], [-0.176, 2.322, 15.132], [1.164, 7.047, 15.18], [-1.487, 6.107, 15.147], [-2.833, 9.919, 15.157], [-5.518, 8.954, 15.409], [-6.181, 6.566, 16.513], [0.491, 4.698, 16.533], [-0.828, 8.479, 16.547], [-3.484, 7.518, 16.503], [3.176, 5.661, 16.536], [-2.184, 3.738, 16.499], [-0.164, 2.327, 17.876], [-1.504, 6.105, 17.901], [-2.838, 9.893, 17.901], [-5.518, 8.944, 17.964], [1.175, 7.061, 17.902], [-4.177, 5.157, 17.868], [3.177, 5.647, 19.266], [-2.169, 3.742, 19.235], [-3.511, 7.526, 19.221], [-6.186, 6.561, 19.251], [0.495, 4.706, 19.261], [-0.839, 8.458, 19.275], [1.169, 7.049, 20.656], [-4.173, 5.145, 20.567], [-5.529, 8.964, 20.607], [-0.164, 2.326, 20.576], [-1.528, 6.106, 20.627], [-2.835, 9.884, 20.642]]}}, {"contact_face": "(100)", "contact_strains_percent": [2.5, -3.4], "area_angstrom2": 91.1, "formula": "Ge106Hf18Rh65", "electron_barrier_eV": 0.66, "hole_barrier_eV": -0.0, "interface_energy_J_per_m2": 0.32, "k_mesh": [6, 2, 1], "largest_force_eV_per_angstrom": 0.061, "relaxation_settled": true, "thickest_mixed_layer_angstrom": 4.1, "contact_atoms": 83, "contact_atoms_over_3.6_angstrom_from_the_semiconductors": 42, "structure_from_the_learned_potential": {"lattice_angstrom": [[0.0, 5.676, 0.0], [-16.053, 0.0, 0.0], [-3.827, 0.289, 39.67]], "species": ["Hf", "Rh", "Hf", "Rh", "Hf", "Hf", "Rh", "Hf", "Rh", "Rh", "Hf", "Rh", "Rh", "Rh", "Rh", "Rh", "Rh", "Rh", "Rh", "Rh", "Rh", "Rh", "Rh", "Ge", "Ge", "Ge", "Ge", "Ge", "Ge", "Ge", "Ge", "Ge", "Rh", "Ge", "Ge", "Ge", "Ge", "Ge", "Ge", "Ge", "Ge", "Ge", "Ge", "Ge", "Ge", "Ge", "Ge", "Ge", "Ge", "Ge", "Ge", "Ge", "Ge", "Ge", "Ge", "Ge", "Ge", "Ge", "Ge", "Ge", "Ge", "Ge", "Ge", "Ge", "Ge", "Ge", "Ge", "Ge", "Ge", "Ge", "Ge", "Ge", "Ge", "Ge", "Ge", "Ge", "Ge", "Ge", "Ge", "Ge", "Ge", "Ge", "Ge", "Ge", "Ge", "Ge", "Ge", "Ge", "Ge", "Ge", "Ge", "Ge", "Ge", "Ge", "Ge", "Ge", "Ge", "Ge", "Ge", "Ge", "Ge", "Ge", "Ge", "Ge", "Ge", "Ge", "Ge", "Ge", "Ge", "Ge", "Ge", "Ge", "Rh", "Ge", "Ge", "Ge", "Ge", "Ge", "Ge", "Ge", "Ge", "Ge", "Ge", "Ge", "Ge", "Ge", "Ge", "Ge", "Rh", "Rh", "Ge", "Ge", "Ge", "Rh", "Rh", "Rh", "Rh", "Rh", "Rh", "Rh", "Rh", "Rh", "Hf", "Hf", "Rh", "Rh", "Hf", "Rh", "Rh", "Hf", "Hf", "Rh", "Hf", "Rh", "Rh", "Rh", "Rh", "Rh", "Rh", "Rh", "Rh", "Rh", "Rh", "Rh", "Rh", "Hf", "Hf", "Hf", "Hf", "Hf", "Hf", "Rh", "Rh", "Rh", "Rh", "Rh", "Rh", "Rh", "Rh", "Rh", "Rh", "Rh", "Rh", "Rh", "Rh", "Rh", "Rh", "Rh", "Rh"], "cartesian_positions_angstrom": [[-0.545, 4.807, -16.173], [-3.204, 4.834, -16.162], [-3.228, 1.996, -16.181], [-0.597, 1.973, -16.075], [-13.97, 2.014, -16.015], [-11.264, 4.874, -15.979], [-5.844, 2.035, -15.991], [-5.847, 4.866, -16.0], [-8.56, 4.882, -15.932], [-13.962, 4.84, -15.946], [-8.553, 2.048, -15.924], [-11.274, 2.043, -15.878], [-4.311, 0.564, -14.048], [-4.238, 3.416, -14.032], [-7.097, 0.647, -13.974], [-15.443, 0.487, -13.958], [-12.72, 0.612, -13.922], [-7.064, 3.469, -13.949], [-15.569, 3.383, -13.94], [-12.777, 3.476, -13.867], [-9.907, 0.604, -13.829], [-9.913, 3.554, -13.815], [-1.913, 5.03, -13.863], [-1.626, 1.764, -13.809], [-5.563, 2.03, -12.543], [-14.216, 1.997, -12.494], [-8.453, 2.092, -12.466], [-11.296, 2.086, -12.423], [-8.283, 4.898, -12.417], [-11.518, 4.888, -12.373], [-3.749, 4.778, -12.147], [-0.149, 4.74, -12.093], [-1.956, 3.149, -11.943], [-5.988, 1.431, -10.139], [-10.114, 1.554, -10.106], [-8.083, 5.722, -10.084], [-14.023, 1.366, -10.08], [-1.991, 1.611, -10.107], [-11.985, 5.608, -10.002], [-3.945, 0.086, -9.92], [-0.045, 0.093, -9.896], [-6.022, 2.843, -8.084], [-14.045, 2.818, -8.068], [-8.029, 4.283, -8.066], [-10.029, 2.861, -8.026], [-2.006, 2.837, -8.001], [-4.0, 4.247, -8.011], [-12.044, 4.225, -8.002], [-0.005, 4.239, -8.002], [-14.047, 1.419, -6.02], [-10.033, 1.419, -6.02], [-6.02, 1.419, -6.02], [-2.007, 1.419, -6.02], [-12.04, 0.0, -6.02], [-8.027, 0.0, -6.02], [-4.013, 0.0, -6.02], [0.0, 0.0, -6.02], [-12.04, 4.257, -4.013], [-8.027, 4.257, -4.013], [-4.013, 4.257, -4.013], [0.0, 4.257, -4.013], [-10.033, 2.838, -4.013], [-6.02, 2.838, -4.013], [-2.007, 2.838, -4.013], [-14.047, 2.838, -4.013], [-10.033, 1.419, -2.007], [-6.02, 1.419, -2.007], [-2.007, 1.419, -2.007], [-14.047, 1.419, -2.007], [-8.027, 0.0, -2.007], [-4.013, 0.0, -2.007], [0.0, 0.0, -2.007], [-12.04, 0.0, -2.007], [-8.027, 4.257, 0.0], [-4.013, 4.257, 0.0], [0.0, 4.257, 0.0], [-12.04, 4.257, 0.0], [-6.02, 2.838, 0.0], [-2.007, 2.838, 0.0], [-14.047, 2.838, 0.0], [-10.033, 2.838, 0.0], [-6.02, 1.419, 2.007], [-2.007, 1.419, 2.007], [-14.047, 1.419, 2.007], [-10.033, 1.419, 2.007], [-4.013, 0.0, 2.007], [0.0, 0.0, 2.007], [-12.04, 0.0, 2.007], [-8.027, 0.0, 2.007], [-4.013, 4.257, 4.013], [0.0, 4.257, 4.013], [-12.04, 4.257, 4.013], [-8.027, 4.257, 4.013], [-2.007, 2.838, 4.013], [-14.047, 2.838, 4.013], [-10.033, 2.838, 4.013], [-6.02, 2.838, 4.013], [-2.007, 1.419, 6.02], [-14.047, 1.419, 6.02], [-10.033, 1.419, 6.02], [-6.02, 1.419, 6.02], [0.0, 0.0, 6.02], [-12.04, 0.0, 6.02], [-8.027, 0.0, 6.02], [-4.013, 0.0, 6.02], [-14.044, 2.956, 7.926], [-10.035, 2.962, 7.96], [-0.055, 4.194, 7.974], [-7.975, 4.264, 8.094], [-4.046, 4.076, 7.992], [-12.05, 4.37, 8.066], [-2.022, 2.706, 8.12], [-4.914, 0.531, 8.622], [-6.033, 2.696, 8.139], [-14.161, 1.63, 9.922], [-10.015, 1.602, 9.95], [-15.9, 5.621, 9.917], [-12.104, 0.27, 9.995], [-8.21, -0.042, 10.174], [-1.966, 1.157, 10.095], [-6.032, 1.159, 10.595], [-3.815, 5.175, 10.542], [-14.913, 2.318, 12.217], [-9.664, 2.294, 12.292], [-12.33, 5.111, 12.262], [-15.287, 5.103, 12.261], [-2.207, 2.238, 12.32], [-9.409, 5.092, 12.334], [-4.503, 0.937, 12.581], [-4.024, 3.828, 12.688], [-5.998, 2.511, 13.494], [-6.19, 5.136, 13.528], [-2.496, 5.432, 13.615], [-0.644, 3.706, 13.621], [-0.457, 0.997, 13.671], [-10.99, 3.71, 13.716], [-13.76, 3.754, 13.707], [-8.141, 3.646, 13.787], [-10.972, 0.857, 13.75], [-8.142, 0.925, 13.807], [-13.722, 0.857, 13.74], [-4.47, 2.304, 15.538], [-9.708, 5.14, 15.756], [-15.067, 5.158, 15.742], [-15.116, 2.327, 15.725], [-9.723, 2.306, 15.789], [-12.41, 2.3, 15.774], [-12.39, 5.131, 15.779], [-6.996, 5.126, 15.872], [-1.741, 2.305, 15.82], [-4.356, 5.113, 15.845], [-1.693, 5.149, 15.856], [-7.09, 2.275, 16.035], [-13.752, 0.895, 17.733], [-11.08, 3.721, 17.746], [-3.042, 0.9, 17.714], [-0.349, 3.697, 17.738], [-8.422, 0.856, 17.794], [-5.682, 3.71, 17.764], [-0.355, 0.911, 17.739], [-13.749, 3.734, 17.74], [-5.68, 0.859, 17.767], [-3.036, 3.699, 17.718], [-11.082, 0.884, 17.746], [-8.419, 3.726, 17.79], [-15.074, 5.152, 19.747], [-12.421, 2.317, 19.746], [-4.344, 5.125, 19.7], [-1.669, 2.298, 19.72], [-9.777, 5.138, 19.732], [-7.064, 2.29, 19.697], [-15.068, 2.309, 19.757], [-12.429, 5.156, 19.749], [-4.342, 2.286, 19.7], [-1.673, 5.135, 19.708], [-9.765, 2.298, 19.733], [-7.053, 5.123, 19.692], [-13.743, 0.911, 21.768], [-11.073, 3.732, 21.733], [-3.021, 0.873, 21.667], [-0.358, 3.729, 21.736], [-8.403, 0.874, 21.639], [-5.704, 3.694, 21.609], [-0.361, 0.883, 21.743], [-13.743, 3.734, 21.766], [-5.704, 0.862, 21.605], [-3.015, 3.697, 21.663], [-11.074, 0.903, 21.735], [-8.403, 3.717, 21.638]]}, "structure_relaxed_in_r2scan": {"lattice_angstrom": [[0.0, 5.676, 0.0], [-16.053, 0.0, 0.0], [-3.764, 0.283, 39.624]], "species": ["Hf", "Rh", "Hf", "Rh", "Hf", "Hf", "Rh", "Hf", "Rh", "Rh", "Hf", "Rh", "Rh", "Rh", "Rh", "Rh", "Rh", "Rh", "Rh", "Rh", "Rh", "Rh", "Rh", "Ge", "Ge", "Ge", "Ge", "Ge", "Ge", "Ge", "Ge", "Ge", "Rh", "Ge", "Ge", "Ge", "Ge", "Ge", "Ge", "Ge", "Ge", "Ge", "Ge", "Ge", "Ge", "Ge", "Ge", "Ge", "Ge", "Ge", "Ge", "Ge", "Ge", "Ge", "Ge", "Ge", "Ge", "Ge", "Ge", "Ge", "Ge", "Ge", "Ge", "Ge", "Ge", "Ge", "Ge", "Ge", "Ge", "Ge", "Ge", "Ge", "Ge", "Ge", "Ge", "Ge", "Ge", "Ge", "Ge", "Ge", "Ge", "Ge", "Ge", "Ge", "Ge", "Ge", "Ge", "Ge", "Ge", "Ge", "Ge", "Ge", "Ge", "Ge", "Ge", "Ge", "Ge", "Ge", "Ge", "Ge", "Ge", "Ge", "Ge", "Ge", "Ge", "Ge", "Ge", "Ge", "Ge", "Ge", "Ge", "Ge", "Rh", "Ge", "Ge", "Ge", "Ge", "Ge", "Ge", "Ge", "Ge", "Ge", "Ge", "Ge", "Ge", "Ge", "Ge", "Ge", "Rh", "Rh", "Ge", "Ge", "Ge", "Rh", "Rh", "Rh", "Rh", "Rh", "Rh", "Rh", "Rh", "Rh", "Hf", "Hf", "Rh", "Rh", "Hf", "Rh", "Rh", "Hf", "Hf", "Rh", "Hf", "Rh", "Rh", "Rh", "Rh", "Rh", "Rh", "Rh", "Rh", "Rh", "Rh", "Rh", "Rh", "Hf", "Hf", "Hf", "Hf", "Hf", "Hf", "Rh", "Rh", "Rh", "Rh", "Rh", "Rh", "Rh", "Rh", "Rh", "Rh", "Rh", "Rh", "Rh", "Rh", "Rh", "Rh", "Rh", "Rh"], "cartesian_positions_angstrom": [[-0.582, 4.752, -16.138], [-3.242, 4.768, -16.125], [-3.25, 1.913, -16.105], [-0.622, 1.931, -16.017], [-14.013, 2.014, -15.965], [-11.296, 4.845, -15.965], [-5.867, 1.993, -15.936], [-5.879, 4.812, -15.96], [-8.587, 4.861, -15.92], [-13.998, 4.822, -15.882], [-8.575, 2.031, -15.894], [-11.303, 2.019, -15.844], [-4.441, 0.488, -14.039], [-4.29, 3.365, -14.005], [-7.156, 0.607, -13.95], [-15.446, 0.516, -13.935], [-12.712, 0.615, -13.928], [-7.102, 3.45, -13.925], [-15.594, 3.394, -13.885], [-12.739, 3.451, -13.88], [-9.941, 0.576, -13.854], [-9.933, 3.549, -13.833], [-1.948, 5.152, -13.854], [-1.591, 1.862, -13.737], [-5.607, 2.002, -12.51], [-14.2, 2.013, -12.47], [-8.51, 2.072, -12.478], [-11.289, 2.071, -12.421], [-8.32, 4.868, -12.376], [-11.56, 4.876, -12.343], [-3.83, 4.77, -12.13], [-0.132, 4.802, -12.066], [-1.968, 3.254, -11.908], [-5.991, 1.403, -10.102], [-10.072, 1.564, -10.121], [-8.073, 5.686, -10.041], [-13.983, 1.387, -10.055], [-1.992, 1.637, -10.129], [-11.944, 5.61, -9.982], [-3.922, 0.087, -9.888], [-0.033, 0.134, -9.861], [-6.013, 2.832, -8.074], [-14.032, 2.832, -8.053], [-8.022, 4.257, -8.036], [-10.024, 2.853, -8.024], [-1.995, 2.839, -8.003], [-3.992, 4.236, -7.995], [-12.032, 4.226, -7.989], [0.002, 4.243, -7.996], [-14.047, 1.419, -6.02], [-10.033, 1.419, -6.02], [-6.02, 1.419, -6.02], [-2.007, 1.419, -6.02], [-12.04, 0.0, -6.02], [-8.027, 0.0, -6.02], [-4.013, 0.0, -6.02], [0.0, 0.0, -6.02], [-12.04, 4.257, -4.013], [-8.027, 4.257, -4.013], [-4.013, 4.257, -4.013], [0.0, 4.257, -4.013], [-10.033, 2.838, -4.013], [-6.02, 2.838, -4.013], [-2.007, 2.838, -4.013], [-14.047, 2.838, -4.013], [-10.033, 1.419, -2.007], [-6.02, 1.419, -2.007], [-2.007, 1.419, -2.007], [-14.047, 1.419, -2.007], [-8.027, 0.0, -2.007], [-4.013, 0.0, -2.007], [0.0, 0.0, -2.007], [-12.04, 0.0, -2.007], [-8.027, 4.257, 0.0], [-4.013, 4.257, 0.0], [0.0, 4.257, 0.0], [-12.04, 4.257, 0.0], [-6.02, 2.838, 0.0], [-2.007, 2.838, 0.0], [-14.047, 2.838, 0.0], [-10.033, 2.838, 0.0], [-6.02, 1.419, 2.007], [-2.007, 1.419, 2.007], [-14.047, 1.419, 2.007], [-10.033, 1.419, 2.007], [-4.013, 0.0, 2.007], [0.0, 0.0, 2.007], [-12.04, 0.0, 2.007], [-8.027, 0.0, 2.007], [-4.013, 4.257, 4.013], [0.0, 4.257, 4.013], [-12.04, 4.257, 4.013], [-8.027, 4.257, 4.013], [-2.007, 2.838, 4.013], [-14.047, 2.838, 4.013], [-10.033, 2.838, 4.013], [-6.02, 2.838, 4.013], [-2.007, 1.419, 6.02], [-14.047, 1.419, 6.02], [-10.033, 1.419, 6.02], [-6.02, 1.419, 6.02], [0.0, 0.0, 6.02], [-12.04, 0.0, 6.02], [-8.027, 0.0, 6.02], [-4.013, 0.0, 6.02], [-14.069, 2.944, 7.937], [-10.044, 2.959, 7.966], [-0.056, 4.224, 7.968], [-7.967, 4.24, 8.068], [-4.087, 4.239, 8.012], [-12.07, 4.36, 8.061], [-2.063, 2.813, 8.047], [-4.23, 0.374, 9.582], [-6.004, 2.654, 8.203], [-14.244, 1.594, 9.91], [-10.081, 1.573, 9.931], [-16.026, 5.617, 9.937], [-12.17, 0.249, 9.98], [-8.234, -0.016, 10.102], [-2.055, 1.296, 10.032], [-6.173, 1.391, 10.592], [-4.092, 4.428, 11.12], [-14.847, 2.274, 12.231], [-9.691, 2.262, 12.277], [-12.31, 5.089, 12.262], [-15.278, 5.071, 12.259], [-2.029, 2.162, 12.32], [-9.345, 5.047, 12.307], [-4.416, 0.744, 12.639], [-3.767, 3.575, 13.257], [-5.972, 2.385, 13.451], [-6.147, 5.068, 13.654], [-2.408, 5.519, 13.718], [-0.594, 3.679, 13.679], [-0.342, 0.962, 13.726], [-10.964, 3.692, 13.731], [-13.742, 3.737, 13.723], [-8.099, 3.579, 13.753], [-10.933, 0.814, 13.754], [-8.102, 0.876, 13.79], [-13.651, 0.84, 13.779], [-4.436, 2.159, 15.581], [-9.673, 5.094, 15.745], [-15.008, 5.123, 15.762], [-15.073, 2.302, 15.724], [-9.677, 2.26, 15.76], [-12.371, 2.284, 15.74], [-12.342, 5.106, 15.788], [-6.993, 5.074, 15.908], [-1.711, 2.276, 15.835], [-4.317, 5.024, 15.893], [-1.622, 5.112, 15.919], [-7.052, 2.23, 16.031], [-13.709, 0.874, 17.727], [-11.042, 3.656, 17.736], [-3.009, 0.864, 17.74], [-0.296, 3.652, 17.771], [-8.391, 0.802, 17.8], [-5.645, 3.622, 17.761], [-0.314, 0.878, 17.762], [-13.702, 3.703, 17.748], [-5.657, 0.806, 17.771], [-2.994, 3.63, 17.742], [-11.041, 0.878, 17.736], [-8.39, 3.674, 17.788], [-15.031, 5.132, 19.756], [-12.381, 2.275, 19.734], [-4.314, 5.072, 19.709], [-1.64, 2.245, 19.726], [-9.735, 5.09, 19.73], [-7.028, 2.228, 19.684], [-15.032, 2.285, 19.767], [-12.38, 5.119, 19.731], [-4.315, 2.228, 19.718], [-1.636, 5.092, 19.711], [-9.727, 2.25, 19.742], [-7.022, 5.058, 19.69], [-13.701, 0.899, 21.762], [-11.036, 3.688, 21.727], [-2.984, 0.82, 21.681], [-0.331, 3.695, 21.743], [-8.363, 0.815, 21.65], [-5.677, 3.616, 21.615], [-0.334, 0.86, 21.757], [-13.708, 3.697, 21.753], [-5.671, 0.819, 21.602], [-2.98, 3.662, 21.66], [-11.033, 0.868, 21.737], [-8.37, 3.653, 21.651]]}}], "notes_on_the_results": {"notes": ["at electron barriers under 0.28 eV the Fermi level is inside r²SCAN's own conduction band, whose electrons may hold the barrier up", "at hole barriers under 0.02 eV the Fermi level is inside r²SCAN's own valence band, whose holes may hold the barrier up", "in all of its cells the two crystals have mixed, so the interface isn't abrupt: the barrier there is that of the mixed layer found, and not of the contact's own crystal and face, and the interface energy includes the heat of that reaction, as far as this thin cell and short search let it go", "the search could add or remove atoms at the chemical potentials given, as if from a reservoir, and the interface energy includes what that gained; had the two crystals been their only source, with pure elements left over, the same cells would give 0.58 J/m², or less if those elements reacted in turn"]}, "run_times": ["structure search with the learned potential PET-MAD, 4 runs (90 to 196 atoms): 796 to 1,321 s each on 16 vCPUs (AMD EPYC).", "r²SCAN relaxation in our DFT code, 2 runs (189 to 196 atoms): 324 to 428 s each on 60 vCPUs (AMD EPYC, Intel Xeon).", "r²SCAN single point in our DFT code (196 atoms): 495 s on 60 vCPUs (AMD EPYC).", "r²SCAN relaxation in our DFT code, 2 runs (90 to 137 atoms): 116 to 145 s each on 16 vCPUs (AMD EPYC, Intel Xeon).", "r²SCAN single point in our DFT code, 2 runs (90 to 137 atoms): 132 to 327 s each on 16 vCPUs (Intel Xeon).", "r²SCAN single point in our DFT code (189 atoms): 314 s on 60 vCPUs (AMD EPYC)."]}